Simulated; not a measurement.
{"formula": "Pb2ZrTiO6", "space_group": "Cm", "property": "surface energy and band edges", "of": {"face": "(1 0 0)", "terminations": ["O (out of 4 O), with 2 O at 1.40 Å beneath it as cut", "3 O (out of 4 O), with 2 Pb at 0.94 Å beneath it as cut"]}, "method": {"name": "r²SCAN on a slab", "program": "dft"}, "notes": ["The cut shares one plane's atoms unevenly between the two sides, and a face that ends in a whole plane can have very different values.", "The cut breaks 6.5 Pb–O (2.38 to 2.53 Å), 4.3 Ti–O (2.37 Å) and 4.3 Zr–O (2.01 to 2.17 Å) bonds per nm², besides 2.2 Pb–O (2.82 Å) contacts, for the two new faces together.", "The slab's two sides differ, so its energy and stress are their means, and any pair of numbers is in the order of the terminations.", "The slab is bare and stoichiometric. A learned potential (PET-OMat) chose its cut.", "The values leave out spin–orbit coupling.", "The remaining notes are on the crystal's structure and ground state.", "In a wide-gap oxide of Ti, V, Nb, Ta, Mo or W, the gap in r²SCAN is typically 0 to 15% below the measured edge of absorption, by our tests.", "With spin–orbit coupling a gap in r²SCAN is usually too narrow, so it needn't be nearer the real one than the gap without."], "caution": "Some of these results are doubtful; see the notes after them.", "values": {"mean_surface_energy_J_per_m2": null, "ionisation_energy_eV": null, "electron_affinity_eV": null}, "structure": {"cell": {"a": 5.962, "b": 5.804, "c": 7.983, "beta": 90.44}, "sites": [["Pb", "2a", 0, 0, 0], ["Pb", "2a", 0.001, 0, 0.5207], ["Zr", "2a", 0.4454, 0, 0.2727], ["Ti", "2a", 0.4693, 0, 0.7731], ["O", "2a", 0.3984, 0, 0.0136], ["O", "2a", 0.4001, 0, 0.5399], ["O", "4b", 0.1559, 0.2506, 0.7797], ["O", "4b", 0.1641, 0.2363, 0.2844]], "relaxed_in": "r²SCAN", "starting_structure": "a calculated one from the Alexandria database", "slab": {"atoms": 60, "thickness_A": 17.9, "surface_cell": {"a": 5.8, "b": 7.98, "gamma": 90.0}}}, "ground_state": {"method": "r²SCAN", "program": "dft", "energy_above_hull_meV_per_atom": 29, "magnetic_order": "none"}, "notes_on_the_results": {"notes": ["Those differ slightly, which adds to the error of any difference between the runs, and can by itself fail a check.", "As cut, the slab has an electric field inside, from a polar cut or from charge that passes between its sides, and it wasn't relaxed. Another termination of this face needn't have one. Such a field tilts a slab's levels, and makes its energy depend on its thickness. So its figures are unreliable, and none is given as a value.", "The remaining notes are on the crystal's structure and ground state.", "Another structure of this formula, one from the Materials Project in space group P4mm, lies 8 meV per atom below the crystal."], "on_the_method": {"known_error": "None applies, since it gives no value."}}, "run_times": {"this_property": ["The learned potential PET-OMat, first guess at the structure, which DFT may not use (10 atoms): 7 s on 4 vCPUs (AMD EPYC).", "The learned potential PET-OMat, screening and relaxations of candidate slabs, 6 runs (at most 128 atoms): from 38 s (1 face) to 7.7 min (12 faces) on 16 vCPUs, summing to 15 min.", "r²SCAN single point (30 atoms, 25 k-points, cell with vacuum): 93 s on 4 vCPUs (AMD EPYC).", "r²SCAN single point (30 atoms, 169 k-points, cell with vacuum): 2.8 min on 16 vCPUs (AMD EPYC).", "r²SCAN single point, 8 runs: from 12 s (10 atoms, 100 k-points) to 36 s (40 atoms, 6 k-points, cell with vacuum) on 4 vCPUs (AMD EPYC), summing to 3.1 min.", "r²SCAN single point, 24 runs: from 9 s (20 atoms, 63 k-points) to 6.8 min (100 atoms, 49 k-points, cell with vacuum) on 16 vCPUs (AMD EPYC), summing to 38 min.", "r²SCAN relaxation in a fixed cell, 4 runs (9 k-points, cell with vacuum): from 29 s (40 atoms, 8 steps) to 59 s (60 atoms, 10 steps) on 16 vCPUs (AMD EPYC), summing to 2.7 min.", "r²SCAN single point with band energies, 2 runs (60 atoms, 12 k-points, bands at 29 k-points, cell with vacuum): 64 to 77 s each on 16 vCPUs (AMD EPYC).", "r²SCAN single point with band energies, 2 runs (10 atoms, bands at 1 k-point): 6 s (48 k-points) and 10 s (50 k-points) on 4 vCPUs (AMD EPYC).", "HSE06 single point with band energies (10 atoms, 48 k-points, bands at 1 k-point): 15 s on 16 vCPUs (AMD EPYC).", "HSE06 single point, 2 runs (40 atoms, 6 k-points, cell with vacuum): 38 to 47 s each on 16 vCPUs (AMD EPYC).", "Together these used 17 vCPU-hours.", "These runs were for 11 cuts of its faces together."]}}